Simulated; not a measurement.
{"formula": "Ag3Sn", "space_group": "Pm-3m", "property": "Mössbauer parameters", "of": {"nucleus": "119Sn"}, "method": {"name": "r²SCAN", "program": "dft", "known_error": "In our tests its isomer shifts missed 27 measured ones by 0.12 mm/s on average, and its splittings were typically a quarter off, and too large for tin(II)."}, "notes": ["The parameters are for atoms at rest. Velocities are for the γ ray of 23.87 keV.", "The isomer shift is against CaSnO₃ or SnO₂, from the density at the nucleus by a straight line that is fitted to the measured shifts of 27 sites. How well it ranks similar crystals hasn't been tested.", "The values leave out spin–orbit coupling.", "The remaining notes are on the crystal's structure and ground state.", "r²SCAN puts grey tin, the reference for Sn, about 0.1 eV per atom too far below white tin, the metal (against the real difference in Mehl et al., arXiv:2010.07168). So a metal's formation energy can be about 0.1 eV too high for each Sn atom, as our fit to measured intermetallics also finds, with a wide scatter. That changes its energy above the hull only where elemental Sn is a competing phase."], "caution": "The crystal's structure or ground state is in some doubt; see the notes after the results.", "structure": {"cell": {"a": 4.227}, "sites": [["Ag", "3c", 0, 0.5, 0.5], ["Sn", "1a", 0, 0, 0]], "relaxed_in": "r²SCAN", "starting_structure": "a calculated one from the Alexandria database"}, "values": {"sites": {"Sn": {"isomer_shift_mm_per_s": 2.15, "quadrupole_splitting_mm_per_s": 0}}}, "ground_state": {"method": "r²SCAN", "program": "dft", "energy_above_hull_meV_per_atom": 43, "magnetic_order": "none"}, "notes_on_the_results": {"notes": ["By Löwdin's projections, Sn's valence shell holds 1.68 s and 3.19 p electrons. These counts move charge from anions to cations, so they compare only between sites with like neighbours, and to about 0.03 electron. In a few test crystals an s electron was worth about +3.6 mm/s of shift, and a p electron −0.4.", "The remaining notes are on the crystal's structure and ground state.", "Another structure of this formula, one built by analogy in space group Cmcm, lies 25 meV per atom below the crystal.", "Another structure of this formula, a measured one (COD 9011118) in space group Pmmn, lies 23 meV per atom below the crystal."]}, "run_times": {"this_property": ["r²SCAN single point with electric field gradients, 2 runs (4 atoms): 11 s (5,324 k-points) and 22 s (13,718 k-points) on 4 vCPUs (AMD EPYC).", "r²SCAN single point (4 atoms, 2,916 k-points): 8 s on 4 vCPUs (AMD EPYC).", "Together these used 2.7 vCPU-minutes."]}}